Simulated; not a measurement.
{"formula": "Y11Ir4In9", "space_group": "Cmmm", "property": "relaxed structure and formation energy", "method": {"name": "r²SCAN", "program": "dft", "known_error": "On alloys and other crystals with few anions or none in our tests, it missed measured formation enthalpies by 0.05 eV per atom and volumes by 1.5% on average. Its competing phases and elements may have used any of our builds. Put on one zero, their energies agreed within 0.13 meV per atom in nine of ten, but about one magnetic run in fifty ended in another state."}, "notes": ["A learned potential took the relaxation's first steps, and DFT finished it. No distortion of lower symmetry was looked for, except any that an order of spins or orbitals brings, so the crystal may be unstable against one.", "The values with spin–orbit coupling rest on a further run, with no atom moved. All the others leave it out.", "The hull is built from a list of measured and predicted phases of these elements, in the same method. Most of those were relaxed by a learned potential and then loosely by DFT, which in a few left the potential's cell as it was.", "In our tests the cohesive energies of 22 transition metals missed by 0.4 eV per atom on average, and a compound carries its elements' errors in proportion.", "The states at the Fermi level are averaged over about 0.1 eV.", "A label such as Y1 counts that element's sites, in the structure's order.", "The formation energy is relative to hcp Y (ferromagnetic in r²SCAN, unlike the real metal; the moments lower that metal by about 40 meV per Y atom), fcc Ir and tetragonal In.", "Our list of phases has no other structure of this formula, so none was compared."], "structure": {"cell": {"a": 14.545, "b": 21.767, "c": 3.693}, "sites": [["Y", "2a", 0, 0, 0], ["Y", "4g", 0.3118, 0, 0], ["Y", "4i", 0, 0.1633, 0], ["Y", "4i", 0, 0.3753, 0], ["Y", "8p", 0.2463, 0.1689, 0], ["Ir", "8q", 0.1541, 0.3982, 0.5], ["In", "2c", 0.5, 0, 0.5], ["In", "8q", 0.1041, 0.2645, 0.5], ["In", "8q", 0.1464, 0.0709, 0.5]], "relaxed_in": "r²SCAN", "before_relaxation": {"source": "a calculated one from the Alexandria database", "space_group": "Cmmm", "cell": {"a": 14.571, "b": 21.811, "c": 3.724}, "sites": [["Y", "2a", 0, 0, 0], ["Y", "4g", 0.3116, 0, 0], ["Y", "4i", 0, 0.1629, 0], ["Y", "4i", 0, 0.3743, 0], ["Y", "8p", 0.247, 0.169, 0], ["Ir", "8q", 0.1524, 0.3988, 0.5], ["In", "2c", 0.5, 0, 0.5], ["In", "8q", 0.1058, 0.263, 0.5], ["In", "8q", 0.1453, 0.0717, 0.5]]}}, "values": {"formation_energy_eV_per_atom": -0.774, "energy_above_hull_meV_per_atom": 0, "cohesive_energy_eV_per_atom": 4.75, "band_gap_eV": 0.0, "states_at_fermi_level_per_eV_per_atom": 0.51, "unenhanced_sommerfeld_coefficient_mJ_per_K2_per_mol_of_atoms": 1.21, "density_g_per_cm3": 7.9, "volume_Å3_per_atom": 24.36, "magnetic_order": "none", "formation_energy_with_spin_orbit_eV_per_atom": -0.768, "band_gap_with_spin_orbit_eV": 0.0, "states_at_fermi_level_with_spin_orbit_per_eV_per_atom": 0.5, "dimensions_of_bonding": 3, "is_polar": false, "nearest_neighbours_Å": {"Y–Ir": 2.77, "Ir–In": 2.98, "Y–In": 3.17}, "neighbours": {"Y1": "8 In at 3.21 Å and 4 Y (2 at 3.55 and 2 at 3.69 Å) [cuboctahedron]", "Y2": "4 Ir at 2.93 Å, 6 In (2 at 3.30 and 4 at 3.40 Å) and 6 Y (2 at 3.69, 2 at 3.80 and 2 at 3.85 Å)", "Y3": "8 In (4 at 3.25 and 4 at 3.46 Å) and 5 Y (1 at 3.55, 2 at 3.58 and 2 at 3.69 Å)", "Y4": "4 Ir at 2.95 Å, 6 In (2 at 3.28 and 4 at 3.39 Å) and 2 Y at 3.69 Å", "Y5": "2 Ir at 2.77 Å (84° apart), 6 In (2 at 3.17, 2 at 3.20 and 2 at 3.47 Å) and 6 Y at 3.53 to 3.81 Å", "Ir": "6 Y (2 at 2.77, 2 at 2.93 and 2 at 2.95 Å) and 3 In (1 at 2.98, 1 at 3.00 and 1 at 3.15 Å)", "In1": "4 Ir at 3.15 Å, 8 Y (4 at 3.28 and 4 at 3.30 Å) and 2 In at 3.69 Å", "In2 and In3": "1 Ir at 2.98 to 3.00 Å, 3 In (1 at 3.03 to 3.09 and 2 at 3.69 Å) and 8 Y at 3.17 to 3.47 Å [distorted anticuboctahedron]"}, "shortest_distances_of_other_pairs_Å": {"Ir–Ir": 3.69}, "lowest_mixture_of_other_formulas": [{"formula": "Y3IrIn5", "space_group": "P-62m", "share_of_atoms": 0.477, "formation_energy_eV_per_atom": -0.704, "structure_is_from": "Alexandria"}, {"formula": "Y5Ir3", "space_group": "P4/ncc", "share_of_atoms": 0.303, "formation_energy_eV_per_atom": -0.832, "structure_is_from": "the Materials Project"}, {"formula": "YIn", "space_group": "Cmcm", "share_of_atoms": 0.22, "formation_energy_eV_per_atom": -0.621, "structure_is_by_analogy": true}], "energy_above_that_mixture_meV_per_atom": -49}, "notes_on_the_results": {"notes": ["The YIn in the mixture lies 17 meV per atom below a measured form, which is in space group Pm-3m (COD 1539397).", "The relaxed crystal is itself among the listed phases, one from Alexandria.", "No lower state came from starting with parallel or opposed spins."]}, "run_times": {"relaxation_and_ground_state": ["The learned potential PET-MAD, first guess at the structure, which DFT may not use (24 atoms): 13 s on 4 vCPUs (AMD EPYC).", "r²SCAN single point (24 atoms, 20 k-points, spin-polarised): 88 s on 4 vCPUs (Intel Xeon).", "r²SCAN single point, 12 runs: from 7 s (24 atoms, 80 k-points, light settings) to 86 s (48 atoms, 40 k-points, spin-polarised, light settings) on 16 vCPUs, summing to 7.6 min.", "r²SCAN relaxation, 2 runs (24 atoms): 15 s (64 k-points, 5 steps) and 21 s (168 k-points, 4 steps) on 16 vCPUs (AMD EPYC).", "r²SCAN single point with band energies (24 atoms, 99 k-points, bands at 100 k-points): 56 s on 16 vCPUs (Intel Xeon).", "r²SCAN single point with density of states (24 atoms, 32 k-points, 256-point k-mesh for the density of states): 36 s on 16 vCPUs (Intel Xeon).", "r²SCAN+SOC single point with density of states (24 atoms, 32 k-points, 256-point k-mesh for the density of states): 1.7 min on 16 vCPUs (Intel Xeon).", "Together these used 3.2 vCPU-hours."]}}